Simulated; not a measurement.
{"formula": "Cu2Ag3Au3", "space_group": "Immm", "property": "Mössbauer parameters", "of": {"nucleus": "197Au"}, "method": {"name": "r²SCAN", "program": "dft", "known_error": "Those of linear gold(I) were 11 to 38% too small, and those of square-planar gold(III) up to 1.9 mm/s off, most of all where the measured one is near zero."}, "notes": ["Spin–orbit coupling is left out, which can move the gradients at and beside Au. In our tests it moved some heavy elements' by next to nothing, and Bi's in Bi₂Se₃ by over half."], "caution": "Some of these results are doubtful; see the notes after them.", "structure": {"cell": {"a": 4.112, "b": 4.081, "c": 15.181}, "sites": [["Cu", "4i", 0, 0, 0.2502], ["Ag", "2a", 0, 0, 0], ["Ag", "4j", 0.5, 0, 0.3648], ["Au", "2c", 0.5, 0.5, 0], ["Au", "4j", 0.5, 0, 0.1385]], "relaxed_in": "r²SCAN", "starting_structure": "a calculated one from the Alexandria database"}, "values": {"sites": {"Au1": {"isomer_shift_mm_per_s": null, "quadrupole_splitting_mm_per_s": 0.44, "Vzz_1e21_V_per_m2": 3.92, "asymmetry": 0.55, "Vzz_axis": "along a"}, "Au2": {"isomer_shift_mm_per_s": null, "quadrupole_splitting_mm_per_s": 0.19, "Vzz_1e21_V_per_m2": 1.72, "asymmetry": 0.52, "Vzz_axis": "along a"}}}, "ground_state": {"method": "r²SCAN", "program": "dft", "energy_above_hull_meV_per_atom": 27, "magnetic_order": "none"}, "notes_on_the_results": {"notes": ["The parameters are for atoms at rest. Velocities are for the γ ray of 77.3 keV. The splitting has the sign of eQVzz, for the ground level's tabulated quadrupole moment Q of +547 mb (Stone, IAEA, INDC(NDS)-0833, 2021). A site's number counts its element's sites in the structure's order.", "At Au1 the isomer shift comes out as +0.78 mm/s.", "At Au1, a coarser mesh of k-points changes the quadrupole splitting by 0.03 mm/s.", "At Au2 the isomer shift comes out as +1.68 mm/s.", "At Au2, a coarser mesh of k-points changes the quadrupole splitting by 0.04 mm/s.", "By Löwdin's projections in the DFT code, Au1's d orbitals hold 9.80 electrons, and dxy + dx²−y² − (dxz + dyz)/2 − dz² is −0.01, with z along the axis of Vzz; Au2's d orbitals hold 9.78 electrons, and dxy + dx²−y² − (dxz + dyz)/2 − dz² is 0.00, with z along the axis of Vzz. These counts move charge from anions to cations, so they compare only between sites with like neighbours, and to about 0.03 electron. A positive imbalance makes Vzz more positive, but uneven p orbitals, which aren't counted, often outweigh it.", "The isomer shift is against a source in Pt, from the density at the nucleus by a straight line that is fitted to the measured shifts of 12 sites. It misses those by nearly a fifth of their range, so the shift isn't given as a value."]}, "run_times": {"this_property": ["r²SCAN single point with electric field gradients (8 atoms, 3,087 k-points): 90 s on 4 vCPUs (Intel Xeon).", "r²SCAN single point with electric field gradients on a coarser k-mesh as a check (8 atoms, 1,728 k-points): 2.0 min on 4 vCPUs (Intel Xeon).", "r²SCAN single point (8 atoms, 768 k-points): 59 s on 16 vCPUs (AMD EPYC).", "Together these used 30 vCPU-minutes."]}}